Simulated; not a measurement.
{"formula": "LaIr2Zn9", "space_group": "I4_1/amd", "property": "Mössbauer parameters", "of": {"nucleus": "193Ir"}, "method": {"name": "r²SCAN", "program": "dft", "known_error": "These runs use's own PAW data, which differ from the ground state's."}, "notes": ["Spin–orbit coupling is left out, which can move the gradients at and beside Ir. In our tests it moved some heavy elements' by next to nothing, and Bi's in Bi₂Se₃ by over half."], "structure": {"origin_choice": 2, "cell": {"a": 10.513, "c": 6.905}, "sites": [["La", "4a", 0, 0.75, 0.125], ["Ir", "8d", 0, 0, 0.5], ["Zn", "4b", 0, 0.25, 0.375], ["Zn", "32i", 0.1228, 0.0425, 0.1846]], "relaxed_in": "r²SCAN", "starting_structure": "a calculated one from the Alexandria database"}, "values": {"sites": {"Ir": {"isomer_shift_mm_per_s": 0.0, "quadrupole_splitting_mm_per_s": 2.84, "Vzz_1e21_V_per_m2": 17.4, "asymmetry": 0.59, "Vzz_axis": "towards a neighbouring Zn"}}}, "ground_state": {"method": "r²SCAN", "program": "dft", "energy_above_hull_meV_per_atom": 0, "magnetic_order": "none"}, "notes_on_the_results": {"notes": ["The parameters are for atoms at rest. Velocities are for the γ ray of 73 keV. The splitting has the sign of eQVzz, for the ground level's tabulated quadrupole moment Q of +751 mb (Stone, IAEA, INDC(NDS)-0833, 2021).", "By Löwdin's projections in the DFT code, Ir's d orbitals hold 8.62 electrons, and dxy + dx²−y² − (dxz + dyz)/2 − dz² is +0.02, with z along the axis of Vzz. These counts move charge from anions to cations, so they compare only between sites with like neighbours, and to about 0.03 electron. A positive imbalance makes Vzz more positive, but uneven p orbitals, which aren't counted, often outweigh it.", "The isomer shift is against Ir metal, from the density at the nucleus by a straight line that is fitted to the measured shifts of 7 sites. So few sites make the known error itself unsure, and five of them are complex ions, which we calculated in salts of our own choice."]}, "run_times": {"this_property": ["r²SCAN single point with electric field gradients (24 atoms, 500 k-points): 3.3 min on 4 vCPUs (Intel Xeon).", "r²SCAN single point with electric field gradients on a coarser k-mesh as a check (24 atoms, 256 k-points): 62 s on 4 vCPUs (Intel Xeon).", "r²SCAN single point (24 atoms, 256 k-points): 49 s on 16 vCPUs (Intel Xeon).", "Together these used 30 vCPU-minutes."]}}